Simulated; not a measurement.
{"formula": "CuMg2GaSe4", "space_group": "I-42m", "property": "electric field gradients and quadrupole couplings", "method": {"name": "r²SCAN", "program": "dft", "known_error": "In our tests on 74 crystals, 83 quadrupole couplings of various elements lay typically 10% from the measured ones, and within 25% four times in five, though small ones can be far off."}, "notes": ["The gradients are for atoms at rest. Vzz is the tensor's principal value of largest size. A coupling is the size of eQVzz/h, for the isotope's tabulated quadrupole moment Q (Stone, IAEA, INDC(NDS)-0833, 2021).", "The remaining notes are on the crystal's structure and ground state.", "r²SCAN puts Cu's and Ag's filled d levels too high, so such a compound's gap is typically 0.6 to 1.1 eV too narrow, and can close."], "structure": {"cell": {"a": 5.779, "c": 11.509}, "sites": [["Cu", "2a", 0, 0, 0], ["Mg", "4d", 0, 0.5, 0.25], ["Ga", "2b", 0, 0, 0.5], ["Se", "8i", 0.2481, 0.2481, 0.3837]], "relaxed_in": "r²SCAN", "starting_structure": "a calculated one, made by putting other elements into a structure from the Materials Project or the Crystallography Open Database and relaxing it with the learned potential PET-OMat"}, "values": {"sites": {"Cu": {"Vzz_1e21_V_per_m2": 1.9, "asymmetry": 0.0, "Vzz_axis": "along c", "isotope": "63Cu", "quadrupole_coupling_size_MHz": 10.1, "highest_NQR_line_MHz": 5.07}, "Mg": {"Vzz_1e21_V_per_m2": -0.34, "asymmetry": 0.0, "isotope": "25Mg", "quadrupole_coupling_size_MHz": 1.65, "highest_NQR_line_MHz": 0.495}, "Ga": {"Vzz_1e21_V_per_m2": 0.57, "asymmetry": 0.0, "isotope": "69Ga", "quadrupole_coupling_size_MHz": 2.36, "highest_NQR_line_MHz": 1.18}, "Se": {"Vzz_1e21_V_per_m2": 18.6, "asymmetry": 0.29}}}, "ground_state": {"method": "r²SCAN", "program": "dft", "energy_above_hull_meV_per_atom": 30, "magnetic_order": "none"}, "notes_on_the_results": {"notes": ["By Löwdin's projections, Cu's d orbitals hold 9.86 electrons, and dxy + dx²−y² − (dxz + dyz)/2 − dz² is +0.01, with z along the axis of Vzz. These counts move charge from anions to cations, so they compare only between sites with like neighbours, and to about 0.03 electron. A positive imbalance makes Vzz more positive, but uneven p orbitals, which aren't counted, often outweigh it."]}, "run_times": {"this_property": ["r²SCAN single point with electric field gradients (8 atoms, 200 k-points): 14 s on 4 vCPUs (Intel Xeon).", "r²SCAN single point (8 atoms, 200 k-points): 10 s on 4 vCPUs (AMD EPYC).", "Together these used 96 vCPU-seconds."]}}